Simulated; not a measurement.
{"formula": "MgCd4S5", "space_group": "I-4", "property": "point defect", "of": {"defect": "S vacancy", "site": ["S", "2c", 0, 0.5, 0.25]}, "method": {"name": "DD-RSH-CAM supercell at one k-point, with the atoms held where r²SCAN+rVV10 left them after a search in PBEsol, and corrected for its size", "program": "VASP 6.6.1, with our DFT code for the band gap and the permittivities, and pydefect 0.10.1 for the correction", "known_error": "Seven anion vacancies' levels were 0.2 eV from measured ones on average."}, "notes": ["The remaining notes are on the crystal's structure and ground state.", "The gap in r²SCAN+rVV10 is typically 20 to 30% too narrow, by our tests."], "structure": {"cell": {"a": 9.181, "c": 5.81}, "sites": [["Mg", "2a", 0, 0, 0], ["Cd", "8g", 0.1005, 0.2981, 0.5008], ["S", "2c", 0, 0.5, 0.25], ["S", "8g", 0.0966, 0.8053, 0.7585]], "relaxed_in": "r²SCAN+rVV10", "starting_structure": "a calculated one, made by putting other elements into a structure from the Materials Project or the Crystallography Open Database and relaxing it with the learned potential PET-OMat"}, "values": {"host_band_gap_eV": 3.26, "stable_charges": [2, 0], "transition_levels": [{"charges": "+2/0", "above_valence_band_eV": 1.92, "below_conduction_band_eV": 1.33}]}, "ground_state": {"method": "r²SCAN+rVV10", "program": "our DFT code", "energy_above_hull_meV_per_atom": 14, "magnetic_order": "none"}, "notes_on_the_results": {"notes": ["Charges from +2 to −2 were calculated, in a supercell of 50 atoms whose images lie 10.9 Å apart. There, at one mean-value k-point, away from Γ, VASP relaxed 14 defect structures with PBEsol, and then, with r²SCAN+rVV10, the best at each charge that the defect held. A relaxation stops, often at its first step in the second functional, once it is predicted to gain under 4 meV more in the first or 8 meV in the second, and that gain is counted. One that runs out of steps may have up to 50 meV left. The size correction (after Kumagai and Oba) uses a static permittivity of 8.2. Of two sites it is on the one that is lowest at a charge of +2, by 0.22 eV in PBEsol. Its other charges were started only there, and on another site its levels may differ.", "VASP then ran DD-RSH-CAM on five of the defect's structures and on the perfect cell, with the atoms held. Those are the states that were stable in r²SCAN or might become so, and the hybrid hasn't tested any other charge. The valence-band top is the perfect cell's highest level, moved by r²SCAN's step from its k-point to the true top, and the gap of 3.3 eV is DD-RSH-CAM's by our DFT code. DD-RSH-CAM's share of exact exchange falls from 100% at short range to 20% at long range, which is the inverse of the crystal's electronic permittivity, and is half way between at 0.4 Å.", "As the Fermi level rises through the gap, the defect's charge goes from +2 to 0. (+2/0) lies 1.92 eV above the valence-band top and 1.33 eV below the conduction-band bottom. It takes more than one electron at once (negative U), and there the charge +1 lies 0.40 eV higher. No negative state was found to be stable in the gap (though the crossing (0/−1) lies only 0.17 eV inside the conduction band).", "Counting from the valence-band top, the study from r²SCAN+rVV10's energies, in HSE06's gap of 2.6 eV, has (+2/0) at 1.25 eV. That puts (+2/0) 1.33 eV below HSE06's conduction-band bottom.", "At a charge of +2, its 4 nearest Cd (at first 2.53 Å away) move about 0.6 Å outwards. At a charge of 0, its 4 nearest Cd (at first 2.53 Å away) move by 0.2 to 0.6 Å inwards."]}, "run_times": {"this_property": ["Our DFT code, r²SCAN DFPT permittivity and Born charges with their ground state (10 atoms, 81 k-points, further k-points of its own for the field's response): 35 s on 16 vCPUs (AMD EPYC).", "Our DFT code, RPA@r²SCAN dielectric matrix at one q-point with its ground state (10 atoms, 3 k-points, 1,021 empty bands, 150 eV screening cutoff): 25 s on 16 vCPUs (AMD EPYC).", "Our DFT code, DD-RSH-CAM single point (10 atoms, 45 k-points): 57 s on 16 vCPUs (AMD EPYC).", "Our DFT code, r²SCAN single point, 2 runs (10 atoms): 8 s (45 k-points) and 16 s (160 k-points) on 4 vCPUs (AMD EPYC).", "Our DFT code, r²SCAN single point with band energies, 2 runs (10 atoms, 45 k-points): 8 s (bands at 3 k-points) and 15 s (bands at 42 k-points) on 4 vCPUs (AMD EPYC).", "Our DFT code, HSE06 single point (10 atoms, 45 k-points): 36 s on 16 vCPUs (AMD EPYC).", "Our DFT code, r²SCAN single point with band energies (10 atoms, 5×5×5 k-mesh, bands at 4 k-points): 12 s on 4 vCPUs (AMD EPYC).", "Our DFT code, r²SCAN DFPT Γ-point phonons, permittivity and Born charges with their ground state (10 atoms, 81 k-points, further k-points of its own for the field's response): 50 s on 16 vCPUs (AMD EPYC).", "pydefect, finite-size charge corrections, 19 runs: 2 to 4 s each on 4 vCPUs (AMD EPYC), summing to 53 s.", "Its runs, timed or not, include those on the perfect crystal, and the semilocal search for the defect's structures."]}}